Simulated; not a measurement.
{"material": "amorphous SiO₂/largely crystalline HfO₂ with an oxide layer of 50% Yb and 50% Zr, at 3.6×10¹⁴ cations/cm²", "family": "thinner and thicker dipole layers between amorphous silica and largely crystalline hafnia", "design": {"dopant": "Zr", "codopant": "Yb", "share": 50, "cations": 4}, "added_cations_1e14_per_cm2": {"Yb": 1.81, "Zr": 1.81}, "method": "Learned potentials made this structure. NEP89 quenched the two films, and PET-MAD relaxed them, and then, with every mass set to 25 u, melted the middle of the stack at 5000 K, held it at 3200 K for 4.5 ps, cooled it to 1400 K in 9 ps and then to 100 K, and relaxed it. r²SCAN in VASP at 420 eV (PAW, Γ point, dipole correction) then relaxed it for up to 12 steps, towards 0.12 eV/Å. Atoms tagged 0 stayed where the potentials put them, and those tagged 2 moved as one body. A threshold shift is the vacuum step of a blank, which is the same stack with a layer of HfO₂, less this stack's. The learned potential is poor for open 4f shells, so it melted Lu in place of Yb, and only the DFT relaxation tells the two apart. There Yb is trivalent, with its 4f electrons held in the core, so their levels are left out of the gap. Our DFT code has no PAW file of Eu, Gd or Yb with 4f in the core, so VASP calculated these cells. The undoped ones are our DFT code's. The blank's layer has as many cations as this one. What HSE06 adds to the blank is taken from a blank with eight. No cell was tested for whether bonds still join the silica to the hafnia.", "check_against_measurements": "At this dose the method failed its check. With La, Al and Y, mean shifts from the blank were 0.165 V off, where predicting no shift gives 0.166, though the three came out in the measured order. From the stack with no layer, which wasn't the check's zero, they were 0.05 V off. The measured values were interpolated or scaled from other doses, and the other elements and quantities are unchecked at this one. No measured shift was compared for Yb. No measured shift was compared for Zr.", "limits": "There is no silicon channel, gate metal or fixed charge, and the layer was put at the interface by hand. The potentials have no explicit long-range electrostatics. PET-MAD's energies favour large dipoles more than r²SCAN's do, so it probably exaggerates differences between layers. The slab's free faces can set its gap. The melt's height is fixed by an assumed volume for each oxide, which the added thickness mostly repeats.", "note": "This is one small glass. Its step scatters from glass to glass by 0.6 to 1.2 V, depending on the layer, so only the mean of many is a prediction. A state's shares are of its weight inside VASP's PAW spheres, and another division would give other shares.", "zero_of_the_shifts": "The blank only adds HfO₂ to HfO₂, which should shift nothing, yet its vacuum step lies 0.21 ± 0.05 V from that of the stack with no layer, for an unknown cause. So the zero of these shifts is unsure by about that much, and those from the blank were mostly more negative than the measured ones. This layer's mean shift is negative from the blank and positive from the stack with no layer, so the calculation doesn't show which way it moves a threshold.", "threshold_shift_of_all_cells_V": {"mean": -0.121, "standard_error": 0.069, "cells": 128, "mean_from_the_stack_with_no_layer": 0.092}, "r2SCAN": {"vacuum_step_hafnia_less_silica_eV": -0.966, "slab_gap_eV": 4.38, "highest_filled_state_shares": {"O": 0.94, "Si": 0.0, "Hf": 0.05, "Zr": 0.01, "Yb": 0.01}, "lowest_empty_state_shares": {"O": 0.14, "Si": 0.0, "Hf": 0.86, "Zr": 0.0, "Yb": 0.0}, "threshold_shift_V": -0.425, "largest_force_left_eV_per_angstrom": 0.364, "dopants": {"Yb": {"effective_coordination_number": 4.55, "oxygen_bond_angstrom": 2.13, "share_of_its_oxygens_on_Si": 0.6, "share_of_its_oxygens_on_Hf": 0.5}, "Zr": {"effective_coordination_number": 4.87, "oxygen_bond_angstrom": 2.087, "share_of_its_oxygens_on_Si": 0.6, "share_of_its_oxygens_on_Hf": 0.4}}, "Si_O_Si_bridges": 42, "oxygens_on_one_Si": 12, "O_O_bonds": 0}, "structure_from_the_learned_potentials": {"cell_angstrom": [10.5, 10.5, 28.0], "elements": "O O O O O O O O O O Si O O Si O Si O Si Si Si O O Si O Si Si O O O O O O O O O Si Si Si Si O O O O Si Si Si Si O O O O O O Si O Si Si Si O Si Si O O O Si O O O O O O O O O Hf O O Hf O O O O Hf Hf O Hf Hf O O O O O O O Hf Hf Hf O O O Hf O O O O Hf O O O O O Hf Hf O O O O Hf O O O Hf Hf O O Hf Hf O O O Hf O Hf O O Hf Hf O Hf O Hf O O O Zr Yb O O O O O Zr O Yb O", "tags": "11111101011001100110110011000111111010000000110010101101010001010100000021221212222211112112111112211221111222121222221121212211222221111121221111111111111", "positions_angstrom": [[6.348, 7.26, 10.992], [0.176, 3.689, 13.795], [9.394, 10.217, 10.899], [1.327, 0.445, 9.997], [9.787, 7.298, 10.837], [0.003, 5.074, 11.084], [4.453, 9.65, 6.823], [9.514, 1.247, 13.134], [8.537, 1.467, 6.374], [5.44, 9.454, 13.175], [9.893, 6.216, 12.142], [7.376, 3.233, 5.061], [0.946, 4.693, 7.063], [3.906, 2.725, 12.346], [5.548, 0.044, 10.596], [6.876, 3.673, 8.985], [5.668, 2.308, 6.586], [5.694, 0.275, 12.207], [1.562, 2.042, 10.332], [7.638, 4.477, 6.102], [7.002, 4.862, 10.076], [6.989, 2.116, 9.487], [7.037, 1.801, 5.847], [3.736, 7.984, 8.882], [0.213, 2.314, 12.937], [10.371, 10.297, 9.614], [4.227, 7.091, 6.475], [0.634, 2.072, 6.655], [2.06, 8.692, 6.956], [4.239, 8.645, 15.538], [4.935, 3.856, 11.855], [1.587, 6.518, 9.487], [7.242, 0.689, 12.297], [0.373, 2.456, 11.337], [4.24, 5.911, 10.388], [10.15, 5.696, 7.087], [5.552, 9.324, 14.858], [1.544, 3.213, 7.392], [5.978, 0.838, 9.234], [6.539, 0.26, 5.47], [0.088, 8.867, 8.789], [5.784, 6.479, 8.452], [7.687, 3.846, 7.6], [4.573, 2.698, 7.712], [1.95, 7.542, 13.231], [3.043, 7.021, 10.051], [0.469, 8.68, 7.207], [9.09, 5.178, 5.962], [1.88, 9.024, 13.733], [5.279, 3.87, 8.627], [6.783, 8.275, 15.018], [10.352, 9.984, 6.431], [2.946, 2.289, 11.109], [8.736, 0.083, 12.344], [9.738, 0.863, 8.562], [5.926, 6.122, 9.995], [5.798, 6.813, 6.845], [10.486, 6.179, 9.869], [4.536, 1.378, 8.668], [9.944, 0.983, 6.961], [3.575, 8.362, 7.293], [6.184, 0.228, 15.423], [6.461, 5.6, 6.016], [1.504, 1.638, 13.673], [6.073, 9.755, 6.686], [4.674, 1.375, 12.81], [9.519, 5.755, 8.58], [6.605, 8.215, 6.534], [3.15, 3.108, 7.052], [6.627, 10.364, 8.102], [1.504, 2.949, 8.98], [10.481, 7.232, 6.69], [4.742, 1.296, 21.121], [9.98, 7.887, 18.585], [1.239, 8.017, 22.511], [1.237, 9.271, 20.928], [10.044, 10.48, 15.652], [6.488, 5.433, 21.41], [2.804, 6.537, 14.255], [1.242, 6.546, 21.123], [6.488, 4.058, 22.881], [8.236, 9.273, 20.928], [9.989, 5.434, 21.411], [4.741, 2.766, 22.512], [1.41, 7.649, 16.899], [1.237, 4.039, 18.809], [9.86, 1.11, 17.475], [10.07, 5.275, 19.25], [8.239, 6.548, 21.121], [6.481, 4.74, 19.166], [2.834, 2.826, 18.701], [1.242, 4.02, 20.931], [6.578, 7.901, 18.724], [6.591, 0.0, 19.259], [3.263, 7.05, 16.345], [1.42, 8.962, 18.637], [3.278, 1.187, 17.709], [2.991, 1.618, 22.938], [2.989, 4.059, 22.889], [1.504, 10.494, 17.362], [8.384, 3.974, 18.674], [9.984, 1.619, 22.938], [2.991, 6.869, 22.939], [5.147, 2.412, 17.763], [0.461, 2.296, 16.309], [8.645, 9.117, 15.303], [1.177, 4.878, 16.872], [6.488, 9.309, 22.886], [8.24, 1.301, 21.112], [4.739, 6.548, 21.119], [0.544, 6.795, 13.109], [9.987, 0.183, 21.412], [4.58, 4.268, 18.596], [6.488, 6.867, 22.938], [9.989, 6.869, 22.937], [4.745, 9.272, 20.926], [4.736, 4.021, 20.93], [2.989, 0.183, 21.411], [2.987, 10.335, 19.36], [10.187, 2.718, 18.798], [1.238, 1.296, 21.128], [4.919, 8.955, 18.934], [4.741, 8.017, 22.51], [9.979, 10.399, 19.19], [2.989, 9.31, 22.88], [8.239, 2.767, 22.507], [6.46, 0.915, 17.333], [8.63, 5.107, 17.15], [8.239, 4.025, 20.925], [6.494, 1.616, 22.935], [8.238, 8.018, 22.512], [9.988, 4.061, 22.882], [6.491, 0.181, 21.41], [2.911, 5.248, 19.355], [4.208, 5.444, 17.004], [10.179, 6.35, 17.183], [8.263, 8.934, 18.915], [2.941, 1.74, 15.84], [1.239, 2.769, 22.515], [4.74, 10.302, 17.487], [2.99, 5.431, 21.415], [9.984, 9.31, 22.883], [9.405, 7.448, 15.748], [8.041, 2.19, 17.583], [4.086, 5.486, 12.691], [7.062, 7.371, 12.935], [5.506, 6.16, 13.621], [3.169, 3.677, 13.518], [8.644, 9.221, 13.245], [8.558, 5.992, 12.921], [3.325, 7.95, 18.325], [1.634, 3.327, 15.162], [2.793, 7.31, 11.73], [1.579, 0.088, 15.072], [8.141, 10.01, 17.2]]}, "structure_after_r2SCAN": {"cell_angstrom": [10.5, 10.5, 28.0], "elements": "O O O O O O O O O O Si O O Si O Si O Si Si Si O O Si O Si Si O O O O O O O O O Si Si Si Si O O O O Si Si Si Si O O O O O O Si O Si Si Si O Si Si O O O Si O O O O O O O O O Hf O O Hf O O O O Hf Hf O Hf Hf O O O O O O O Hf Hf Hf O O O Hf O O O O Hf O O O O O Hf Hf O O O O Hf O O O Hf Hf O O Hf Hf O O O Hf O Hf O O Hf Hf O Hf O Hf O O O Zr Yb O O O O O Zr O Yb O", "tags": "11111101011001100110110011000111111010000000110010101101010001010100000021221212222211112112111112211221111222121222221121212211222221111121221111111111111", "positions_angstrom": [[5.941, 6.82, 11.265], [0.463, 3.66, 13.814], [9.552, 10.251, 10.879], [1.444, 0.453, 9.907], [9.77, 7.208, 10.908], [0.119, 5.016, 11.044], [4.453, 9.65, 6.823], [9.665, 1.278, 13.137], [8.537, 1.467, 6.374], [5.731, 9.436, 13.098], [10.067, 6.101, 12.179], [7.376, 3.233, 5.061], [0.946, 4.693, 7.063], [4.139, 2.771, 12.187], [5.632, -0.01, 10.573], [6.876, 3.673, 8.985], [5.668, 2.308, 6.586], [5.883, 0.283, 12.157], [1.689, 2.038, 10.304], [7.638, 4.477, 6.102], [7.041, 4.876, 10.025], [6.978, 2.119, 9.486], [7.037, 1.801, 5.847], [3.736, 7.984, 8.882], [0.409, 2.294, 12.94], [10.467, 10.325, 9.575], [4.227, 7.091, 6.475], [0.634, 2.072, 6.655], [2.06, 8.692, 6.956], [4.65, 8.59, 15.371], [5.202, 3.881, 11.695], [1.528, 6.555, 9.418], [7.418, 0.742, 12.178], [0.521, 2.428, 11.336], [4.063, 5.692, 10.138], [10.15, 5.696, 7.087], [5.99, 9.284, 14.757], [1.544, 3.213, 7.392], [5.978, 0.838, 9.234], [6.539, 0.26, 5.47], [0.088, 8.867, 8.789], [5.784, 6.479, 8.452], [7.687, 3.846, 7.6], [4.573, 2.698, 7.712], [2.168, 7.468, 13.111], [3.014, 6.952, 9.962], [0.469, 8.68, 7.207], [9.09, 5.178, 5.962], [2.098, 8.962, 13.562], [5.279, 3.87, 8.627], [7.201, 8.206, 14.914], [10.352, 9.984, 6.431], [3.114, 2.328, 11.003], [8.901, 0.131, 12.303], [9.738, 0.863, 8.562], [5.743, 5.907, 9.941], [5.798, 6.813, 6.845], [10.477, 6.155, 9.865], [4.536, 1.378, 8.668], [9.944, 0.983, 6.961], [3.575, 8.362, 7.293], [6.766, 0.167, 15.207], [6.461, 5.6, 6.016], [1.757, 1.609, 13.545], [6.073, 9.755, 6.686], [4.862, 1.407, 12.706], [9.519, 5.755, 8.58], [6.605, 8.215, 6.534], [3.15, 3.108, 7.052], [6.627, 10.364, 8.102], [1.504, 2.949, 8.98], [10.481, 7.232, 6.69], [5.362, 1.161, 20.798], [10.558, 7.782, 18.388], [1.86, 7.882, 22.188], [1.857, 9.136, 20.604], [10.515, 10.513, 15.446], [7.108, 5.298, 21.087], [3.129, 6.522, 14.079], [1.862, 6.411, 20.8], [7.108, 3.923, 22.557], [8.856, 9.138, 20.605], [10.609, 5.3, 21.087], [5.361, 2.631, 22.189], [1.945, 7.573, 16.675], [1.817, 3.893, 18.494], [10.407, 1.051, 17.309], [10.696, 5.189, 18.929], [8.859, 6.414, 20.797], [7.085, 4.663, 18.876], [3.419, 2.712, 18.41], [1.862, 3.885, 20.608], [7.154, 7.825, 18.381], [7.159, -0.102, 18.984], [3.78, 6.916, 16.136], [1.998, 8.862, 18.374], [3.841, 1.099, 17.398], [3.611, 1.483, 22.615], [3.609, 3.924, 22.566], [2.093, 10.381, 17.103], [8.978, 3.905, 18.386], [10.604, 1.485, 22.615], [3.611, 6.735, 22.615], [5.712, 2.332, 17.49], [1.13, 2.263, 16.332], [9.087, 9.15, 15.14], [1.797, 4.859, 16.578], [7.109, 9.175, 22.563], [8.86, 1.166, 20.789], [5.359, 6.413, 20.796], [0.772, 6.691, 13.068], [10.607, 0.048, 21.088], [5.174, 4.163, 18.314], [7.108, 6.732, 22.614], [10.609, 6.734, 22.613], [5.365, 9.138, 20.602], [5.356, 3.886, 20.606], [3.609, 0.049, 21.087], [3.608, 10.219, 19.05], [10.715, 2.634, 18.651], [1.858, 1.161, 20.804], [5.488, 8.869, 18.616], [5.361, 7.882, 22.187], [10.6, 10.283, 18.916], [3.61, 9.176, 22.556], [8.859, 2.632, 22.184], [7.034, 0.874, 17.119], [9.267, 4.985, 16.832], [8.859, 3.89, 20.602], [7.114, 1.482, 22.612], [8.858, 7.883, 22.188], [10.608, 3.926, 22.559], [7.112, 0.046, 21.087], [3.491, 5.113, 19.047], [4.777, 5.324, 16.736], [10.741, 6.294, 16.954], [8.836, 8.805, 18.622], [3.481, 1.656, 15.548], [1.859, 2.634, 22.192], [5.332, 10.234, 17.198], [3.61, 5.296, 21.092], [10.604, 9.176, 22.56], [9.856, 7.521, 15.678], [8.611, 2.126, 17.37], [4.473, 5.578, 12.598], [7.291, 7.25, 12.926], [5.805, 6.066, 13.776], [3.453, 3.736, 13.355], [8.844, 9.223, 13.12], [8.761, 5.862, 13.007], [3.908, 7.828, 18.056], [2.091, 3.316, 14.997], [2.926, 7.292, 11.601], [2.044, 0.035, 14.876], [8.684, 9.983, 17.002]]}, "run_times": ["melt and quench of 2 cells with the learned potential PET-MAD, 64 runs (155 atoms): 2,494 to 3,785 s each on 4 vCPUs (AMD EPYC, Intel Xeon).", "r²SCAN relaxation in VASP, 128 runs (155 atoms): 905 to 5,719 s each on 16 vCPUs (AMD EPYC, Intel Xeon).", "HSE06 single point in VASP, 4 runs (155 atoms): 1,157 to 1,692 s each on 16 vCPUs (AMD EPYC, Intel Xeon)."]}